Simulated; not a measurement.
{"formula": "Ra2NiNpO6", "space_group": "Fm-3m", "property": "Mössbauer parameters", "of": {"nucleus": "237Np"}, "method": {"name": "r²SCAN", "program": "dft", "known_error": "In our tests its isomer shifts missed 6 measured ones by 6 mm/s on average, of a range of 92."}, "notes": ["The parameters are for atoms at rest. They are calculated with harder PAW data than usual. Velocities are for the γ ray of 59.54 keV. They are calculated without the U, on the structure and in the magnetic order that r²SCAN+U gave.", "The isomer shift is against NpAl₂, from the density at the nucleus by a straight line that is fitted to the measured shifts of 6 sites. So few sites, of which only one is in a metal, make the known error itself unsure. The one of Np(VI) was missed by 16 mm/s when it was left out of the fit.", "The line was fitted to shifts from −57 to +35 mm/s, so one outside that range may be further off.", "The remaining notes are on the crystal's structure and ground state.", "Nearly all the compounds of Ra from which the hull is built are copies of like elements' compounds, so a missing competing phase is likelier than usual.", "The ground state's moments on neptunium are the spins alone, without the orbital moments that spin–orbit coupling brings. The real moments on neptunium, and their order, may be quite different, or they may vanish.", "In our tests on oxides, the gap in r²SCAN with a U missed measured ones by 0.5 eV on average, and was about as often too wide as too narrow.", "With spin–orbit coupling a gap in r²SCAN+U is usually too narrow, so it needn't be nearer the real one than the gap without.", "r²SCAN+U can choose the wrong magnetic order, or give one to a crystal that really has none."], "caution": "The crystal's structure or ground state is in some doubt; see the notes after the results.", "structure": {"cell": {"a": 8.423}, "sites": [["Ra", "8c", 0.25, 0.25, 0.25], ["Ni", "4a", 0, 0, 0], ["Np", "4b", 0.5, 0.5, 0.5], ["O", "24e", 0.2532, 0, 0]], "relaxed_in": "r²SCAN+U (U = 2.4 eV on Ni and 1 eV on Np)", "starting_structure": "a guess, made by putting other elements into another crystal's structure, with its cell estimated from like compounds, by learned potentials and a fit to DFT's volumes"}, "values": {"sites": {"Np": {"isomer_shift_mm_per_s": -58, "quadrupole_coupling_mm_per_s": 0}}}, "ground_state": {"method": "r²SCAN+U", "program": "dft", "energy_above_hull_meV_per_atom": 0, "magnetic_order": "ferromagnetic"}, "notes_on_the_results": {"notes": ["No hyperfine field is given, since at Np it usually comes mostly from the 5f electrons' orbital moment, which needs spin–orbit coupling.", "The remaining notes are on the crystal's structure and ground state.", "The electrons with a U may settle in several states, and this is the lowest that a search found in this cell."]}, "run_times": {"this_property": ["r²SCAN single point, 2 runs (10 atoms, spin-polarised): 16 s (4×4×4 k-mesh) and 25 s (7×7×7 k-mesh) on 4 vCPUs (Intel Xeon).", "r²SCAN single point with electric field gradients (10 atoms, 7×7×7 k-mesh, spin-polarised, 800 eV cutoff): 63 s on 4 vCPUs (Intel Xeon).", "Together these used 6.9 vCPU-minutes."]}}